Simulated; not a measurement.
{"formula": "CrAsSe", "space_group": "P2_13", "property": "band gap and magnetic moments under pressure", "method": {"name": "r²SCAN, from cells of slightly less and more volume with the shape and atoms relaxed, at 0 K", "program": "dft", "known_error": "In our tests of r²SCAN on nine mostly stiff crystals without moments, the gap's dE/d ln V was on average 1.0 eV from the measured one and its dE/dP 7 meV per GPa, though a soft crystal's error per GPa can be many times that, and those tests say nothing of a magnet's slopes."}, "notes": ["The remaining notes are on the crystal's structure and ground state.", "r²SCAN can choose the wrong magnetic order, or give one to a crystal that really has none."], "caution": "The crystal's structure or ground state is in some doubt; see the notes after the results.", "structure": {"cell": {"a": 6.126}, "sites": [["Cr", "4a", 0.0024, 0.0024, 0.0024], ["As", "4a", 0.6161, 0.6161, 0.6161], ["Se", "4a", 0.3875, 0.3875, 0.3875]], "relaxed_in": "r²SCAN", "starting_structure": "a calculated one from the Alexandria database"}, "values": {"gap_slope_with_pressure_meV_per_GPa": 37.2, "gap_slope_with_log_volume_eV": -3.32, "least_direct_gap_slope_with_log_volume_eV": -2.68, "log_moment_slope_with_log_volume": 0.5, "hydrostatic_bulk_modulus_GPa": 89.2}, "ground_state": {"method": "r²SCAN", "program": "dft", "energy_above_hull_meV_per_atom": 39, "band_gap_eV": 1.12, "magnetic_order": "ferromagnetic"}, "notes_on_the_results": {"notes": ["With 2% less and more volume (steps of 0.02 in ln V), and the shape and atoms relaxed, in the same magnetic order, the pressure changes by +1.87 and −1.70 GPa, which is a bulk modulus of 89.2 GPa.", "The r²SCAN gap changes by +67 meV when squeezed and by −66 meV when stretched, so dE/d ln V is −3.32 eV and dE/dP is 37.2 meV per GPa.", "The least direct gap changes by +53 meV when squeezed and by −54 meV when stretched, so its dE/d ln V is −2.68 eV and its dE/dP is 30.0 meV per GPa.", "The integral of the spin density's size, which is 1.22 μB per atom, changes by −0.97% when squeezed and by +1.01% when stretched, so d ln m/d ln V is 0.50. The net moment doesn't change.", "The remaining notes are on the crystal's structure and ground state.", "Without a U, the gap in r²SCAN of a compound with moments on an open d shell can be several times too narrow."]}, "run_times": {"this_property": ["r²SCAN relaxation in a fixed cell, 3 runs (12 atoms, 250 k-points, spin-polarised): from 16 s (4 steps) to 21 s (3 steps) on 16 vCPUs (AMD EPYC), summing to 57 s.", "r²SCAN single point with band energies, 3 runs (12 atoms, 250 k-points, bands at 35 k-points, spin-polarised): 14 to 36 s each on 16 vCPUs, summing to 65 s.", "Together these used 33 vCPU-minutes."]}}